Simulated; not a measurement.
{"formula": "Y2GeO5", "space_group": "P2_1/c", "property": "Bader charges", "method": {"name": "r²SCAN, with Bader's analysis of the density", "program": "our DFT code", "known_error": "In our tests on over 100 crystals, our DFT code's and VASP's mean charges of an element differed by 0.01 e in the median, and by about 0.3 e at most, in perchlorates, where our DFT code's match a calculation with all the electrons."}, "notes": ["Sites are numbered by element in the order of the structure's list, and are given only where an element's atoms differ by 0.05 e or more.", "A Bader charge is not an oxidation state: in a salt it's usually smaller, and in an alloy it also counts how the atoms share the space.", "Our own script averages the atoms' charges, and gives any maximum of the density on a bond between two like atoms of a non-metal or metalloid to those atoms.", "The remaining notes are on the crystal's structure and ground state.", "The gap in r²SCAN is typically 20 to 30% too narrow, by our tests."], "values": {"mean_charges_e": {"Y": 2.27, "Ge": 2.44, "O": -1.39}, "charges_of_unlike_sites_e": {"O1": -1.45, "O2": -1.41, "O3": -1.39, "O4": -1.37, "O5": -1.36}, "mean_basin_volumes_Å3": {"Y": 12.4, "Ge": 8.2, "O": 14.9}}, "structure": {"cell": {"a": 9.33, "b": 6.914, "c": 6.77, "beta": 99.67}, "sites": [["Y", "4e", 0.0303, 0.1193, 0.2299], ["Y", "4e", 0.3496, 0.142, 0.9911], ["Ge", "4e", 0.2993, 0.6009, 0.9911], ["O", "4e", 0.105, 0.1206, 0.918], ["O", "4e", 0.1092, 0.6462, 0.9743], ["O", "4e", 0.2817, 0.0673, 0.2877], ["O", "4e", 0.3617, 0.0717, 0.6724], ["O", "4e", 0.4017, 0.691, 0.4921]], "relaxed_in": "r²SCAN", "starting_structure": "a calculated one from the Alexandria database"}, "ground_state": {"method": "r²SCAN", "program": "our DFT code", "energy_above_hull_meV_per_atom": 0, "magnetic_order": "none"}, "run_times": {"this_property": ["Our DFT code, r²SCAN single point with Bader charges (32 atoms, 90 k-points): 21 s on 16 vCPUs (AMD EPYC)."]}}